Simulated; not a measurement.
{"formula": "Ba2YFeO5", "space_group": "P2_1/c", "property": "lattice thermal conductivity", "of": {"temperature_K": 600}, "method": {"name": "the phonons' Boltzmann equation with three-phonon, four-phonon and isotope scattering but none by spins, and wave-like tunnelling between branches, on forces from r²SCAN+U", "program": "The DFT code, phono3py 4.13 and FourPhonon 1.3, with our own scripts for the force constants", "known_error": "In our tests near 300 K, some in PBEsol, crystals that were too anharmonic for this method or had imaginary modes came out at 0.3 to 4 times the measured value."}, "notes": ["The crystal is taken as perfectly ordered, and any mixing of its elements on one kind of site, as in a solid solution, would usually lower the conductivity, and greatly if their masses differ widely.", "An element's sites are numbered in the order in which the structure lists them.", "Wavevectors q are in the reciprocal axes of the conventional cell.", "The remaining notes are on the crystal's structure and ground state.", "In our tests on oxides, the gap in r²SCAN with a U missed measured ones by 0.5 eV on average, and was about as often too wide as too narrow.", "r²SCAN+U can choose the wrong magnetic order, or give one to a crystal that really has none."], "caution": "Some of these results are doubtful; see the notes after them.", "values": {"conductivity_W_per_m_K": null}, "structure": {"cell": {"a": 7.837, "b": 6.085, "c": 14.631, "beta": 120.41}, "sites": [["Ba", "4e", 0.1127, 0.241, 0.1184], ["Ba", "4e", 0.366, 0.738, 0.3479], ["Y", "4e", 0.138, 0.2516, 0.87], ["Fe", "4e", 0.3411, 0.7353, 0.0837], ["O", "4e", 0.0289, 0.5507, 0.7751], ["O", "4e", 0.1588, 0.735, 0.6314], ["O", "4e", 0.2555, 0.5492, 0.4761], ["O", "4e", 0.2899, 0.046, 0.5212], ["O", "4e", 0.3858, 0.2343, 0.8226]], "relaxed_in": "r²SCAN+U (U = 2.5 eV on Fe)", "starting_structure": "a calculated one from the Materials Project"}, "ground_state": {"method": "r²SCAN+U", "program": "dft", "energy_above_hull_meV_per_atom": 0, "magnetic_order": "antiferromagnetic"}, "notes_on_the_results": {"notes": ["The conductivity isn't settled, since at 600 K the calculated widths of its phonons are on average 8.5% of their frequencies, and we trust this perturbation theory only up to 8%. The fitted force constants give no imaginary phonon.", "The solution itself came to 1.24 W/(m K), as a mean over directions. That and the figures below may be far off, and count as no values. In our tests, crystals that were too anharmonic mostly came out at 0.4 to 0.9 times their measured conductivities, but CuI at 4 times. The force constants were fitted to the forces in 36 randomly displaced supercells, with Born charges found by perturbation theory with PBEsol+U, on the crystal as relaxed in that, with a U of 3.5 eV on Fe.", "By direction, the solution came to 1.24 W/(m K) along a, 1.32 along b and 1.13 along c, and its principal values are 1.13, 1.27 and 1.32. The lowest lies 4° from c.", "The forces are those of the antiferromagnetic state that was calculated, at 0 K. Its spins then have less symmetry than the crystal, so the fit averages the force constants over their domains, and misses the harmonic forces by 0.2%. Heat that the spins carry is left out, and so is their scattering of phonons. That scattering would lower the lattice's part, above all where the spins are disordered. In our test at 300 K, MnF₂, MnO and MnTe, and NiO and Fe₂O₃ with a U, came out at 0.7 to 1.4 times their measured conductivities, but Cr₂O₃ at 3.4 times.", "The heat capacity is 2.36 MJ/(m³ K). In displacements as large as classical thermal motion's, the cubic forces are 26% of the harmonic ones. The strongest bonds set that figure, which says little of a loosely held atom. Over all the modes, most of which carry little heat, the phonons' widths are on average 8.5% of their frequencies. Four-phonon collisions make 21% of the scattering of those that carry the heat.", "Half of the heat is carried by phonons below 38 cm⁻¹, and nine tenths below 217, in a spectrum that reaches 709 and whose widest gap runs from 413 to 488. Half is carried by free paths of over 20 nm, in modes that hold 0.29% of the heat capacity. Half is carried by phonons that are faster than 2.5 km/s, and half by those that live longer than 5.8 ps. These medians follow whichever modes still carry the heat, so more scattering can raise them.", "By frequency, in steps of 50 cm⁻¹ from zero, the shares of the heat are 70, 12, 3, 3, 2, 2, 1 and 1%, with 4% above 400. By branch, counted from the lowest at each wavevector, the first 6 carry 27, 29, 15, 4, 1 and 1%, and the other 102 together 23%.", "These are the 8 modes with the largest shares of the heat on this mesh of 147 wavevectors, each with its number of equivalent wavevectors, its frequency, speed and lifetime, and their joint share: branch 3 at q = (1/7, 0, 0), ×2, 38 cm⁻¹, 5.1 km/s, 8.5 ps, 4.9%; branch 1 at q = (0, 1/7, 0), ×2, 21 cm⁻¹, 2.6 km/s, 24 ps, 4.3%; branch 2 at q = (0, 1/7, 0), ×2, 24 cm⁻¹, 2.9 km/s, 16 ps, 3.7%; branch 1 at q = (1/7, 0, −1/3), ×2, 21 cm⁻¹, 2.9 km/s, 16 ps, 3.5%; branch 1 at q = (0, 0, 1/3), ×2, 22 cm⁻¹, 2.8 km/s, 16 ps, 3.3%; branch 2 at q = (1/7, 0, −1/3), ×2, 22 cm⁻¹, 2.5 km/s, 19 ps, 3.2%; branch 3 at q = (0, 1/7, 0), ×2, 42 cm⁻¹, 4.5 km/s, 5.7 ps, 3.2%; branch 2 at q = (1/7, 0, 0), ×2, 19 cm⁻¹, 2.5 km/s, 20 ps, 2.9%. The modes nearest Γ also stand for the longer waves that the mesh misses, so their shares, and those of the lowest frequencies, depend on the mesh. The four-phonon rates are sampled at random, so the lifetime and share of a mode that is scattered mostly that way can be far off.", "It would be 15% higher without four-phonon scattering, the same with one isotope of each element, and the same by relaxation times, which treat every collision as resisting the flow. Tunnelling between modes gives 46% of it, or 0.57 W/(m K), which is left out of the shares of the heat above. Our own correction for the longest sound waves, which phono3py's mesh samples poorly, gives 12% of the conductivity. In grains of 100 nm, whose walls scatter every phonon, it is 1.11 W/(m K), or 90% as much. That includes 0.57 W/(m K) of tunnelling, which was calculated again with the walls' scattering added to the modes' widths. Of the heat in those grains, tunnelling aside, half is carried below 42 cm⁻¹ and nine tenths below 263, and the lowest three branches carry 64%. With tunnelling, the conductivity within such a grain is 1.12 W/(m K) along a, 1.18 along b and 1.02 along c. Tunnelling isn't calculated again for the mean values without four-phonon scattering and with one isotope of each element, but is held at 0.57 W/(m K).", "By the fitted force constants, the lowest optical mode at Γ is 44 cm⁻¹, with 76% of its kinetic energy on Ba (57% on Ba2 and 19% on Ba1) and 14% on O; and the lowest mode of the waves that double the cell, at q = (0, 0, 1/2), is 33 cm⁻¹, moving the atoms mostly along a, with 61% of its kinetic energy on Ba (34% on Ba2 and 28% on Ba1), 15% on O, 14% on Y and 10% on Fe. Under 40 cm⁻¹ the fit can be off by tens of cm⁻¹, and can hide a weak instability. A mode can be low because its atoms are heavy, so these shares needn't show which atom is held most loosely.", "At 600 K its phonons are strongly damped. Heat then also shifts their frequencies, which is left out, and can change the value by a third or more.", "A separate calculation of its harmonic spectrum, by frozen waves, found no imaginary mode at its own wavevectors."]}, "run_times": {"this_property": ["Drawing of randomly displaced supercells: 7 s on 4 vCPUs (AMD EPYC).", "r²SCAN+U single point, 40 runs (spin-polarised): from 44 s (216 atoms, 1 k-point) to 5.6 min (360 atoms, 2 k-points) on 16 vCPUs (AMD EPYC), summing to 98 min.", "PBEsol+U single point, 2 runs (72 atoms, spin-polarised): 32 s (8 k-points) and 64 s (36 k-points) on 16 vCPUs (AMD EPYC).", "PBEsol+U relaxation (72 atoms, 8 k-points, spin-polarised, 6 steps): 74 s on 16 vCPUs (AMD EPYC).", "PBEsol+U single point with band energies, 2 runs (72 atoms, 36 k-points, spin-polarised): 1.8 min (bands at 25 k-points) and 4.7 min (bands at 80 k-points) on 16 vCPUs (AMD EPYC).", "PBEsol+U DFPT permittivity and Born charges with their ground state (72 atoms, 18 k-points, further k-points of its own for the field's response, spin-polarised): 4.4 min on 16 vCPUs (AMD EPYC).", "phono3py and FourPhonon, phonon Boltzmann transport with three-phonon scattering and randomly sampled four-phonon processes, after a fit of force constants to given forces (36 atoms, 147 three-phonon q-points): 18 min on 16 vCPUs (AMD EPYC).", "Together these used 35 vCPU-hours."]}}